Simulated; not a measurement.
{"formula": "WCrIr6", "space_group": "P-6m2", "property": "optical response and colour of a metal", "method": {"name": "r²SCAN", "program": "dft", "known_error": "In our tests on 21 metals, its reflectance near 633 nm missed the measured one by 4 percentage points in the median, but by 19 to 28 in copper, TiN and AuAl₂, and in an earlier test by 38 in VN."}, "notes": ["The spectrum is that of independent particles, without local fields or spin–orbit coupling. The free electrons' damping isn't calculated, but taken as 0.1 eV. The transitions between bands are smeared by 0.1 eV, and their lifetimes, which would smooth peaks and dips, are left out.", "A reflectance is a flat surface's at normal incidence, and the colour is that of its mirror reflection in daylight. They and ε are means over polarisations. The film is free-standing and has that mean ε, and the sunlight is AM1.5G. The sphere is far smaller than the wavelength, and a value for a range is a mean over photon energy. The dip is the lowest clear local minimum from 390 to 750 nm, and its place is only rough.", "These are the figures of the magnetic order that is given, and can change much with that order. The plasma energy and colour can be far off if the moments are false.", "The lowest plasmon is taken as the first energy at which ε₁ rises through zero with an ε₂ under 2, or under 5 if that zero is sharp.", "The remaining notes are on the crystal's structure and ground state.", "r²SCAN puts the magnetic metals Cr, Fe and Co too low in energy beside many of their compounds, so one that has been made can seem unstable, most of all where that element is among its competing phases.", "r²SCAN can give a metal moments that are too large, or that the real one lacks, and can choose the wrong order."], "structure": {"cell": {"a": 5.468, "c": 4.367}, "sites": [["W", "1a", 0, 0, 0], ["Cr", "1d", "1/3", "2/3", 0.5], ["Ir", "3j", 0.499, 0.501, 0], ["Ir", "3k", 0.8322, 0.1678, 0.5]], "relaxed_in": "r²SCAN", "starting_structure": "a calculated one from the Open Quantum Materials Database"}, "values": {"unscreened_plasma_energy_of_free_electrons_eV": 5.22, "least_unscreened_plasma_energy_over_polarisations_eV": 4.79, "polarisation_of_plasmon_and_onset": "along c", "lowest_plasmon_eV": null, "interband_onset_eV": null, "reflectance_percent": {"450 nm": 62, "550 nm": 60, "633 nm": 58, "650 nm": 58}, "permittivity_at_633_nm": {"ε1": 14, "ε2": 35}, "dip_in_reflectance": {"wavelength_nm": 690, "reflectance_percent": 57}, "interband_ε2": {"0.5 eV": 88, "0.75 eV": 48, "1 eV": 36, "1.25 eV": 33, "1.5 eV": 33, "2 eV": 35, "3 eV": 36, "5 eV": 12}, "colour_CIELAB": {"L*": 82, "a*": -1, "b*": -2, "C*": 2}, "sunlight_absorbed_by_an_opaque_piece_percent": 37, "daylight_through_a_10_nm_film_percent": 11, "width_of_hyperbolic_range_eV": 0.0, "absorption_of_a_small_sphere_in_water_um2_per_um3": {"400 to 700 nm": 6.6, "700 to 1350 nm": 3.7}, "mean_interband_ε2_from_800_to_2500_nm": 43}, "ground_state": {"method": "r²SCAN", "program": "dft", "energy_above_hull_meV_per_atom": 18, "magnetic_order": "ferromagnetic"}, "notes_on_the_results": {"notes": ["The free electrons' plasma energy is 5.22 eV (4.8 across c and 6.0 along c). The plasmon is given for light polarised along c, where the crystal conducts best. That polarisation's ε₁ first rises through zero at 1.43 eV, but with an ε₂ of 33 that is too damped to count as a plasmon. That polarisation has no plasmon up to 24 eV.", "For light polarised along c, the ε₂ of the transitions between bands is already over 1 at 0.3 eV, the lowest energy that is looked at, so no onset is given.", "The absorption of a small sphere of it in water has no strong, clear peak between 0.5 and 5 eV, but rises to 36 μm² per μm³ by 5 eV. The sphere's plasmon needs ε₁ near −3.5 and a small ε₂.", "From 1.05 eV to 1.42 eV, ε₁ is negative for one polarisation and positive for another, and that is the widest of several such stretches. But to count as hyperbolic it has to be larger in size than ε₂ in both, and no such range is 0.05 eV wide. Within that stretch it comes nearest at 1.18 eV, where ε is 7.0 + 34i across c and −7.5 + 36i along c."]}, "run_times": {"this_property": ["r²SCAN single point with independent-particle optics (8 atoms, 972 k-points, 144 bands, k·p interpolation between the k-points, spin-polarised): 4.5 min on 4 vCPUs (AMD EPYC)."]}}